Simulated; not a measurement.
{"formula": "SrLa2MgIr", "space_group": "P4/mmm", "property": "Mössbauer parameters", "of": {"nucleus": "193Ir"}, "method": {"name": "r²SCAN", "program": "dft", "known_error": "These runs use's own PAW data, which differ from the ground state's."}, "notes": ["Spin–orbit coupling is left out, which can move the gradients at and beside Ir. In our tests it moved some heavy elements' by next to nothing, and Bi's in Bi₂Se₃ by over half."], "structure": {"cell": {"a": 5.606, "c": 5.429}, "sites": [["Sr", "1a", 0, 0, 0], ["La", "2e", 0, 0.5, 0.5], ["Mg", "1c", 0.5, 0.5, 0], ["Ir", "1d", 0.5, 0.5, 0.5]], "relaxed_in": "r²SCAN", "starting_structure": "a calculated one from the Alexandria database"}, "values": {"sites": {"Ir": {"isomer_shift_mm_per_s": 3.11, "quadrupole_splitting_mm_per_s": -7.87, "Vzz_1e21_V_per_m2": -51.0, "asymmetry": 0, "Vzz_axis": "along c (towards a neighbouring Mg)"}}}, "ground_state": {"method": "r²SCAN", "program": "dft", "energy_above_hull_meV_per_atom": 90, "magnetic_order": "none"}, "notes_on_the_results": {"notes": ["The parameters are for atoms at rest. Velocities are for the γ ray of 73 keV. The splitting has the sign of eQVzz, for the ground level's tabulated quadrupole moment Q of +751 mb (Stone, IAEA, INDC(NDS)-0833, 2021).", "By Löwdin's projections in the DFT code, Ir's d orbitals hold 8.21 electrons, and dxy + dx²−y² − (dxz + dyz)/2 − dz² is −0.18, with z along the axis of Vzz. These counts move charge from anions to cations, so they compare only between sites with like neighbours, and to about 0.03 electron. A positive imbalance makes Vzz more positive, but uneven p orbitals, which aren't counted, often outweigh it.", "The isomer shift is against Ir metal, from the density at the nucleus by a straight line that is fitted to the measured shifts of 7 sites. So few sites make the known error itself unsure, and five of them are complex ions, which we calculated in salts of our own choice."]}, "run_times": {"this_property": ["r²SCAN single point with electric field gradients (5 atoms, 2,304 k-points): 1.7 min on 4 vCPUs (Intel Xeon).", "r²SCAN single point with electric field gradients on a coarser k-mesh as a check (5 atoms, 1,024 k-points): 35 s on 4 vCPUs (Intel Xeon).", "r²SCAN single point (5 atoms, 500 k-points): 14 s on 4 vCPUs (AMD EPYC).", "Together these used 10 vCPU-minutes."]}}